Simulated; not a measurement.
{"series": "Wet etching by H₂O₂, keeping its O–O bond, with 3 further water molecules: MF₃–OSi(OH)₃", "what_changes": "the element M", "about": "These values are gathered from the members' own records, and the series may have further members that aren't given here. A pair of members is compared in the methods that have both. The methods disagree on it if two put it in opposite orders, each by more than any stated margin, and it's otherwise too close to tell if one is within that margin. Signs are counted likewise. A percentage is null where the mean size is within the margin. Agreement between methods doesn't show that they're right.", "quantities": [{"quantity": "the free-energy barrier at 25 °C, in kJ/mol, as the largest rise from the separate reactants, their complex or an intermediate", "methods_and_checks": ["Each cluster is a free molecule, whose name gives the bond that breaks after a dash, or as atoms 1 and 2 of its SMILES, and one step's rate isn't a film's etch rate. The functionals' values are def2-TZVPD single points by PySCF 2.15.1, in SMD water unless another continuum is named, on B3LYP-D4's structures, which a learned potential proposed, and with B3LYP-D4's vibrations. Any CCSD(T) is Psi4 1.11's DLPNO, with MP2's correction to the basis limit and ωB97M-V's solvation. The separate reactants are the cluster alone, and the etchant with its waters, each at 1 mol/L but for water, which is pure. Every method's barrier is along the path whose top is the lowest found by ωB97M-V, though it may start from a minimum beside that path, and every method's highest free energy is on that same path, which needn't be the lowest by the other methods. These calculations missed their check against measurements. ωB97M-V's barriers are 13 kJ/mol (17%) off on average for molecules in water, and order 49 of 53 clearly different pairs rightly, but its differences are about as far off as the measured ones are large. Against films' etch rates it's 27 kJ/mol (30%) off for Si, Ge and their compounds, and 44 (54%) too low for metals' oxides. It orders only 24 of 35 clear pairs of films rightly, and wrongly makes nitride faster than silica in dilute HF, and Ge slower than Si in H₂O₂.", {"for": ["SnF₃–OSi(OH)₃", "TiF₃–OSi(OH)₃", "HfF₃–OSi(OH)₃"], "about": "A metal starts with at most four neighbours here, fewer than it has in many solids, and so may react far more easily than its film. Its levels include its uptake of water, which is taken to be fast, so they aren't like for like with a nonmetal's. It can take up only the case's own few waters, which it shares with any second metal, so it may still have too few."}], "members": [{"member": "SiF₃–OSi(OH)₃", "note": "Associative.", "ωB97M-V": 56.1, "PBE0-D3(BJ)": 59.6, "r²SCAN-D4": 44.9, "LC-ωPBE-D3(BJ)": 59.0, "ωB97M-V in C-PCM": 64.6}, {"member": "GeF₃–OSi(OH)₃", "note": "Associative. Its record lists a doubt.", "PBE0-D3(BJ)": 42.8, "r²SCAN-D4": 40.9, "LC-ωPBE-D3(BJ)": 47.6, "ωB97M-V in C-PCM": 49.1}, {"member": "SnF₃–OSi(OH)₃", "note": "Binding first.", "ωB97M-V": 60.8, "PBE0-D3(BJ)": 71.0, "r²SCAN-D4": 57.4, "LC-ωPBE-D3(BJ)": 70.9, "ωB97M-V in C-PCM": 57.1}, {"member": "TiF₃–OSi(OH)₃", "note": "Binding first.", "ωB97M-V": 33.8, "PBE0-D3(BJ)": 24.8, "r²SCAN-D4": 28.1, "LC-ωPBE-D3(BJ)": 29.7, "ωB97M-V in C-PCM": 47.0}, {"member": "HfF₃–OSi(OH)₃", "note": "Binding first. Its record lists a doubt.", "ωB97M-V": 35.3, "PBE0-D3(BJ)": 46.9, "r²SCAN-D4": 30.1, "LC-ωPBE-D3(BJ)": 45.8, "ωB97M-V in C-PCM": 51.1}]}, {"quantity": "the path's highest free energy above the separate reactants at 25 °C, in kJ/mol", "methods_and_checks": ["Each cluster is a free molecule, whose name gives the bond that breaks after a dash, or as atoms 1 and 2 of its SMILES, and one step's rate isn't a film's etch rate. The functionals' values are def2-TZVPD single points by PySCF 2.15.1, in SMD water unless another continuum is named, on B3LYP-D4's structures, which a learned potential proposed, and with B3LYP-D4's vibrations. Any CCSD(T) is Psi4 1.11's DLPNO, with MP2's correction to the basis limit and ωB97M-V's solvation. The separate reactants are the cluster alone, and the etchant with its waters, each at 1 mol/L but for water, which is pure. Every method's barrier is along the path whose top is the lowest found by ωB97M-V, though it may start from a minimum beside that path, and every method's highest free energy is on that same path, which needn't be the lowest by the other methods. These calculations missed their check against measurements. ωB97M-V's barriers are 13 kJ/mol (17%) off on average for molecules in water, and order 49 of 53 clearly different pairs rightly, but its differences are about as far off as the measured ones are large. Against films' etch rates it's 27 kJ/mol (30%) off for Si, Ge and their compounds, and 44 (54%) too low for metals' oxides. It orders only 24 of 35 clear pairs of films rightly, and wrongly makes nitride faster than silica in dilute HF, and Ge slower than Si in H₂O₂.", {"for": ["SnF₃–OSi(OH)₃", "TiF₃–OSi(OH)₃", "HfF₃–OSi(OH)₃"], "about": "A metal starts with at most four neighbours here, fewer than it has in many solids, and so may react far more easily than its film. Its levels include its uptake of water, which is taken to be fast, so they aren't like for like with a nonmetal's. It can take up only the case's own few waters, which it shares with any second metal, so it may still have too few."}], "members": [{"member": "SiF₃–OSi(OH)₃", "ωB97M-V": 56.1, "PBE0-D3(BJ)": 59.6, "r²SCAN-D4": 44.9, "LC-ωPBE-D3(BJ)": 59.0, "ωB97M-V in C-PCM": 64.6}, {"member": "GeF₃–OSi(OH)₃", "ωB97M-V": 18.8, "PBE0-D3(BJ)": 14.6, "r²SCAN-D4": 11.4, "LC-ωPBE-D3(BJ)": 20.8, "ωB97M-V in C-PCM": 26.8}, {"member": "SnF₃–OSi(OH)₃", "ωB97M-V": -49.5, "PBE0-D3(BJ)": -32.0, "r²SCAN-D4": -62.8, "LC-ωPBE-D3(BJ)": -34.2, "ωB97M-V in C-PCM": -54.6}, {"member": "TiF₃–OSi(OH)₃", "ωB97M-V": -1.9, "PBE0-D3(BJ)": -2.4, "r²SCAN-D4": -12.2, "LC-ωPBE-D3(BJ)": 3.9, "ωB97M-V in C-PCM": -0.3}, {"member": "HfF₃–OSi(OH)₃", "ωB97M-V": -43.0, "PBE0-D3(BJ)": -20.6, "r²SCAN-D4": -49.5, "LC-ωPBE-D3(BJ)": -27.5, "ωB97M-V in C-PCM": -66.8}], "agreement": {"margin": 4.0, "all methods": {"on_each_member's_sign": {"agree": 4, "disagree": 0, "too_close_to_tell": 1}, "on_each_pair's_order": {"agree": 9, "disagree": 1}}, "PBE0-D3(BJ) against ωB97M-V": {"on_each_member's_sign": {"agree": 4, "disagree": 0, "too_close_to_tell": 1}, "on_each_pair's_order": {"agree": 10, "disagree": 0}, "mean_difference": 7.74, "mean_absolute_difference_as_percent_of_the_mean_size": 28.4, "mean_absolute_difference_in_changes_between_members_as_percent_of_their_mean_size": 26.1}, "r²SCAN-D4 against ωB97M-V": {"on_each_member's_sign": {"agree": 4, "disagree": 0, "too_close_to_tell": 1}, "on_each_pair's_order": {"agree": 10, "disagree": 0}, "mean_difference": -9.74, "mean_absolute_difference_as_percent_of_the_mean_size": 28.8, "mean_absolute_difference_in_changes_between_members_as_percent_of_their_mean_size": 6.4}, "LC-ωPBE-D3(BJ) against ωB97M-V": {"on_each_member's_sign": {"agree": 4, "disagree": 0, "too_close_to_tell": 1}, "on_each_pair's_order": {"agree": 10, "disagree": 0}, "mean_difference": 8.3, "mean_absolute_difference_as_percent_of_the_mean_size": 24.5, "mean_absolute_difference_in_changes_between_members_as_percent_of_their_mean_size": 14.4}, "ωB97M-V in C-PCM against ωB97M-V": {"on_each_member's_sign": {"agree": 4, "disagree": 0, "too_close_to_tell": 1}, "on_each_pair's_order": {"agree": 9, "disagree": 1}, "mean_difference": -2.16, "mean_absolute_difference_as_percent_of_the_mean_size": 27.8, "mean_absolute_difference_in_changes_between_members_as_percent_of_their_mean_size": 28.5}}}, {"quantity": "the free energy of the whole reaction with the neutral reagent, between separate molecules with no explicit water at 25 °C, in kJ/mol", "methods_and_checks": ["Each cluster is a free molecule, whose name gives the bond that breaks after a dash, or as atoms 1 and 2 of its SMILES, and one step's rate isn't a film's etch rate. The functionals' values are def2-TZVPD single points by PySCF 2.15.1, in SMD water unless another continuum is named, on B3LYP-D4's structures, which a learned potential proposed, and with B3LYP-D4's vibrations. Any CCSD(T) is Psi4 1.11's DLPNO, with MP2's correction to the basis limit and ωB97M-V's solvation. The separate reactants are the cluster alone, and the etchant with its waters, each at 1 mol/L but for water, which is pure.", "Against eight measured equilibria, ωB97M-V's net reactions are 28 kJ/mol (109%) too favourable for the four in which HF replaces a borate's OH, and 6 (47%) off on average for the rest."], "members": [{"member": "SiF₃–OSi(OH)₃", "ωB97M-V": 40.4, "PBE0-D3(BJ)": 42.5, "r²SCAN-D4": 38.2, "LC-ωPBE-D3(BJ)": 45.6, "CCSD(T)": 41.3, "ωB97M-V in C-PCM": 40.9}, {"member": "GeF₃–OSi(OH)₃", "ωB97M-V": 25.6, "PBE0-D3(BJ)": 26.1, "r²SCAN-D4": 21.3, "LC-ωPBE-D3(BJ)": 30.2, "CCSD(T)": 25.0, "ωB97M-V in C-PCM": 29.0}, {"member": "SnF₃–OSi(OH)₃", "ωB97M-V": 21.3, "PBE0-D3(BJ)": 18.2, "r²SCAN-D4": 12.1, "LC-ωPBE-D3(BJ)": 25.6, "CCSD(T)": 23.9, "ωB97M-V in C-PCM": 26.9}, {"member": "TiF₃–OSi(OH)₃", "ωB97M-V": 0.0, "PBE0-D3(BJ)": 2.3, "r²SCAN-D4": -10.5, "LC-ωPBE-D3(BJ)": 5.4, "CCSD(T)": -3.2, "ωB97M-V in C-PCM": 1.3}, {"member": "ZrF₃–OSi(OH)₃", "ωB97M-V": 1.5, "PBE0-D3(BJ)": 4.2, "r²SCAN-D4": -6.3, "LC-ωPBE-D3(BJ)": 7.4, "CCSD(T)": -1.6, "ωB97M-V in C-PCM": -0.7}, {"member": "HfF₃–OSi(OH)₃", "ωB97M-V": 5.9, "PBE0-D3(BJ)": 8.8, "r²SCAN-D4": -1.6, "LC-ωPBE-D3(BJ)": 11.9, "CCSD(T)": 3.1, "ωB97M-V in C-PCM": 3.2}], "agreement": {"margin": 4.0, "all methods": {"on_each_member's_sign": {"agree": 3, "disagree": 2, "too_close_to_tell": 1}, "on_each_pair's_order": {"agree": 11, "disagree": 0, "too_close_to_tell": 4}}, "PBE0-D3(BJ) against ωB97M-V": {"on_each_member's_sign": {"agree": 4, "disagree": 0, "too_close_to_tell": 2}, "on_each_pair's_order": {"agree": 14, "disagree": 0, "too_close_to_tell": 1}, "mean_difference": 1.23, "mean_absolute_difference_as_percent_of_the_mean_size": 14.4, "mean_absolute_difference_in_changes_between_members_as_percent_of_their_mean_size": 12.7}, "r²SCAN-D4 against ωB97M-V": {"on_each_member's_sign": {"agree": 3, "disagree": 0, "too_close_to_tell": 3}, "on_each_pair's_order": {"agree": 14, "disagree": 0, "too_close_to_tell": 1}, "mean_difference": -6.92, "mean_absolute_difference_as_percent_of_the_mean_size": 43.8, "mean_absolute_difference_in_changes_between_members_as_percent_of_their_mean_size": 19.5}, "LC-ωPBE-D3(BJ) against ωB97M-V": {"on_each_member's_sign": {"agree": 4, "disagree": 0, "too_close_to_tell": 2}, "on_each_pair's_order": {"agree": 14, "disagree": 0, "too_close_to_tell": 1}, "mean_difference": 5.23, "mean_absolute_difference_as_percent_of_the_mean_size": 33.2, "mean_absolute_difference_in_changes_between_members_as_percent_of_their_mean_size": 4.3}, "CCSD(T) against ωB97M-V": {"on_each_member's_sign": {"agree": 3, "disagree": 0, "too_close_to_tell": 3}, "on_each_pair's_order": {"agree": 13, "disagree": 0, "too_close_to_tell": 2}, "mean_difference": -1.03, "mean_absolute_difference_as_percent_of_the_mean_size": 13.9, "mean_absolute_difference_in_changes_between_members_as_percent_of_their_mean_size": 14.9}, "ωB97M-V in C-PCM against ωB97M-V": {"on_each_member's_sign": {"agree": 3, "disagree": 0, "too_close_to_tell": 3}, "on_each_pair's_order": {"agree": 11, "disagree": 0, "too_close_to_tell": 4}, "mean_difference": 0.983, "mean_absolute_difference_as_percent_of_the_mean_size": 16.6, "mean_absolute_difference_in_changes_between_members_as_percent_of_their_mean_size": 20.4}}}]}